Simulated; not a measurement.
{"formula": "CHKN4O", "space_group": "P2_1/c", "property": "effective masses", "method": {"name": "r²SCAN+rVV10 without spin–orbit coupling or phonons, as the bare bands' conductivity masses, averaged over each edge's carriers at 300 K", "program": "The DFT code and BoltzTraP2 26.3.1"}, "notes": ["A carrier's mass is the harmonic mean over directions.", "The distance to the next band is the least at one k-point, among the states within 0.1 eV of the edge.", "The remaining notes are on the crystal's structure and ground state.", "The gap in r²SCAN+rVV10 is typically 20 to 30% too narrow, by our tests."], "caution": "Some of these results are doubtful; see the notes after them.", "structure": {"cell": {"a": 3.966, "b": 12.834, "c": 7.928, "beta": 103.53}, "sites": [["K", "4e", 0.1295, 0.0074, 0.2686], ["C", "4e", 0.357, 0.7024, 0.0649], ["O", "4e", 0.2885, 0.6067, 0.0612], ["N", "4e", 0.1822, 0.7234, 0.4557], ["N", "4e", 0.327, 0.6297, 0.4988], ["N", "4e", 0.3855, 0.2455, 0.8237], ["N", "4e", 0.4151, 0.1444, 0.8687], ["H", "4e", 0.0358, 0.2323, 0.1475]], "relaxed_in": "r²SCAN+rVV10", "starting_structure": "a measured one from the Crystallography Open Database"}, "values": {"electron_mass_mₑ": 4.3, "electron_masses_by_direction_mₑ": {"at 3° from a": 1.8, "along b": 9.8, "at 3° from the normal to the ab plane": 20}, "electron_density_of_states_mass_mₑ": 5.2, "effective_density_of_conduction_states_at_300_K_per_cm3": 2.9e+20, "conduction_bottom_at": "Γ", "distance_to_the_next_conduction_band_eV": 0.0, "hole_mass_mₑ": 4.9, "hole_masses_by_direction_mₑ": {"along [10−1]": 2.8, "along b": 5.6, "at 24° from the normal to the bc plane": 15}, "hole_density_of_states_mass_mₑ": 6.2, "effective_density_of_valence_states_at_300_K_per_cm3": 3.9e+20, "valence_top_at": "Γ", "distance_to_the_next_valence_band_eV": 0.0}, "ground_state": {"method": "r²SCAN+rVV10", "program": "dft", "energy_above_hull_meV_per_atom": 212, "magnetic_order": "none"}, "notes_on_the_results": {"notes": ["The remaining notes are on the crystal's structure and ground state.", "Its volume ends 7% smaller than in the measured structure from which it began."], "on_the_method": {"known_error": "We have no test on bands as narrow as its electrons' and holes', whose masses depend strongly on the functional, and whose real carriers often hop as small polarons."}}, "run_times": {"this_property": ["r²SCAN+rVV10 single point with band energies, 5 runs (32 atoms, 24 k-points): from 13 s (bands at 56 k-points) to 60 s (bands at 320 k-points) on 16 vCPUs (AMD EPYC), summing to 2.8 min.", "BoltzTraP2, band interpolation and Boltzmann transport (32 atoms, 8 bands, 482 irreducible k-points): 6 s on 4 vCPUs (AMD EPYC).", "Together these used 45 vCPU-minutes."]}}